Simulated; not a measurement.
{"material": "amorphous SiO₂/largely crystalline HfO₂ with an oxide layer of 75% Sn and 25% Li", "family": "dipole layers between amorphous silica and largely crystalline hafnia", "design": {"dopant": "Sn", "codopant": "Li", "share": 25}, "added_cations_1e14_per_cm2": {"Li": 1.81, "Sn": 5.44}, "method": "Learned potentials made this structure. NEP89 quenched the two films, and PET-MAD relaxed them, and then, with every mass set to 25 u, melted the middle of the stack at 5000 K, held it at 3200 K for 4.5 ps, cooled it to 1400 K in 9 ps and then to 100 K, and relaxed it. r²SCAN at 500 eV (PAW, Γ point, dipole correction) then relaxed it for up to 12 steps, towards 0.12 eV/Å. Atoms tagged 0 stayed where the potentials put them, and those tagged 2 moved as one body. The undoped stacks' and crystalline oxides' values were calculated beforehand in the DFT code, with the same PAW files. A threshold shift is the vacuum step of a blank, which is the same stack with a layer of HfO₂, less this stack's.", "check_against_measurements": "This method missed its check: for six elements, differences between mean shifts were 0.32 V off, where 0.25 was allowed and predicting no change gives 0.44. That supports a large change's direction, and not its size. The other quantities are unchecked. No measured shift was compared for Li. No measured shift was compared for Sn.", "limits": "There is no silicon channel, gate metal or fixed charge, and the layer was put at the interface by hand. The potentials have no explicit long-range electrostatics. PET-MAD's energies favour large dipoles more than r²SCAN's do, so it probably exaggerates differences between layers. The slab's free faces can set its gap. The melt's height is fixed by an assumed volume for each oxide, which the added thickness mostly repeats.", "note": "This is one small glass. Its step scatters from glass to glass by 0.6 to 1.2 V, depending on the layer, so only the mean of many is a prediction. A state's shares are as the DFT code divides it among the atoms, and another division would give other shares.", "zero_of_the_shifts": "The blank only adds HfO₂ to HfO₂, which should shift nothing, yet its vacuum step lies 0.26 ± 0.05 V from that of the stack with no layer, for an unknown cause. So the zero of these shifts is unsure by about that much, and those from the blank were mostly more negative than the measured ones.", "threshold_shift_of_all_cells_V": {"mean": -0.307, "standard_error": 0.076, "cells": 122, "mean_from_the_stack_with_no_layer": -0.059}, "r2SCAN": {"vacuum_step_hafnia_less_silica_eV": -1.544, "slab_gap_eV": 3.46, "highest_filled_state_shares": {"O": 0.95, "Si": 0.0, "Hf": 0.05, "Li": 0.0, "Sn": 0.0}, "lowest_empty_state_shares": {"O": 0.58, "Si": 0.03, "Hf": 0.06, "Li": 0.01, "Sn": 0.31}, "threshold_shift_V": -0.361, "largest_force_left_eV_per_angstrom": 0.07, "dopants": {"Li": {"effective_coordination_number": 3.41, "oxygen_bond_angstrom": 2.076, "share_of_its_oxygens_on_Si": 0.62, "share_of_its_oxygens_on_Hf": 0.38}, "Sn": {"effective_coordination_number": 5.17, "oxygen_bond_angstrom": 2.03, "share_of_its_oxygens_on_Si": 0.38, "share_of_its_oxygens_on_Hf": 0.5}}, "Si_O_Si_bridges": 43, "oxygens_on_one_Si": 10, "O_O_bonds": 0}, "structure_from_the_learned_potentials": {"cell_angstrom": [10.5, 10.5, 29.0], "elements": "O O O O O Si O Si O O O O Si O Si O Si O Si O O O O Si O Si Si Si O Si O O O Si O Si Si O Si Si O O Si O O Si O Si O O O O O O O Si Si O O O O Si O O O O O O Si O O Si O Hf O O O O Hf Hf O O Hf O O Hf O O Hf O Hf O O O O O Hf O Hf O O O O O O O Hf O O O Hf Hf Hf O O Hf O Hf Hf O O O Hf Hf Hf O O O O O O Hf Hf Hf O O Hf O O O O O O Hf O Li O Sn O O Li Sn Sn O O O Sn O O O Sn O O Sn O", "tags": "000101110101011001100000000101101110000000101101110011000101111110111101122221211211221121212222121122221221211221121212221111222112111211111212111111111111111111111", "positions_angstrom": [[1.98, 3.914, 8.025], [7.871, 2.614, 8.143], [5.545, 5.747, 6.647], [5.326, 8.155, 10.552], [4.013, 0.08, 6.067], [2.775, 2.102, 11.33], [3.17, 3.49, 10.577], [0.545, 6.059, 11.384], [9.98, 6.447, 5.265], [7.976, 4.478, 13.323], [4.756, 4.007, 8.414], [1.21, 8.193, 15.942], [0.583, 4.335, 8.754], [7.182, 9.722, 9.786], [2.145, 8.369, 11.642], [0.914, 9.46, 9.004], [7.845, 2.907, 6.528], [1.366, 5.783, 12.823], [2.039, 10.483, 9.59], [8.814, 4.104, 6.006], [8.344, 1.584, 5.692], [6.611, 7.559, 8.324], [1.002, 4.284, 5.611], [5.262, 9.753, 6.683], [1.362, 9.98, 6.49], [8.335, 0.04, 6.215], [10.143, 5.045, 6.105], [7.646, 4.387, 14.885], [5.351, 8.254, 6.059], [4.834, 3.658, 14.399], [8.849, 1.081, 10.204], [2.798, 0.661, 8.318], [10.326, 3.519, 12.821], [7.843, 0.074, 10.988], [1.397, 2.388, 15.277], [9.176, 7.733, 5.903], [5.084, 4.227, 6.845], [10.095, 8.07, 7.2], [2.203, 3.553, 6.437], [0.196, 9.522, 7.556], [6.27, 3.27, 6.277], [4.989, 9.603, 8.27], [5.577, 2.064, 11.776], [9.394, 0.018, 7.47], [8.493, 9.624, 12.135], [4.562, 4.096, 9.989], [2.123, 1.965, 6.132], [4.774, 6.869, 11.352], [5.544, 2.754, 13.247], [4.646, 5.656, 10.311], [6.756, 10.362, 6.554], [8.835, 9.25, 5.286], [2.254, 2.262, 12.826], [1.672, 8.81, 13.138], [10.26, 2.956, 8.927], [2.582, 0.539, 6.719], [6.294, 7.138, 6.776], [2.75, 9.5, 10.667], [7.734, 7.048, 6.096], [5.994, 4.81, 14.899], [8.512, 3.564, 10.786], [9.076, 4.286, 12.152], [5.679, 6.43, 12.582], [0.89, 7.572, 10.969], [1.661, 1.275, 10.488], [10.331, 5.324, 7.708], [6.768, 0.998, 11.789], [0.912, 5.068, 10.155], [8.809, 2.555, 9.519], [5.76, 3.233, 10.675], [3.7, 4.014, 6.028], [6.011, 8.761, 9.247], [8.412, 5.018, 16.202], [1.772, 7.362, 22.207], [5.27, 0.679, 23.735], [0.022, 0.993, 21.909], [5.269, 3.486, 23.673], [1.654, 4.512, 19.499], [8.773, 2.112, 22.202], [8.566, 3.072, 17.179], [2.878, 3.647, 17.413], [1.77, 0.68, 23.73], [3.315, 3.272, 19.439], [6.234, 10.392, 19.478], [5.274, 8.74, 23.681], [5.273, 7.364, 22.212], [5.808, 0.208, 16.573], [3.77, 8.745, 17.744], [3.523, 10.028, 23.307], [9.017, 2.086, 20.144], [0.024, 10.03, 23.305], [0.037, 3.418, 17.586], [3.522, 0.994, 21.915], [8.772, 5.927, 23.732], [5.267, 5.926, 23.735], [7.026, 8.772, 21.73], [9.265, 9.88, 17.183], [0.022, 6.246, 21.913], [5.74, 1.239, 18.267], [6.692, 5.82, 18.39], [1.77, 5.926, 23.728], [3.522, 6.247, 21.912], [1.768, 3.487, 23.668], [7.021, 6.247, 21.92], [5.576, 7.371, 16.485], [3.515, 3.516, 21.718], [0.019, 4.776, 23.297], [5.261, 2.498, 20.061], [0.022, 8.767, 21.727], [8.475, 1.119, 17.402], [10.448, 3.337, 19.668], [3.518, 4.776, 23.299], [5.271, 2.112, 22.206], [9.094, 9.841, 19.521], [5.516, 7.649, 19.927], [7.023, 10.03, 23.311], [3.74, 1.503, 18.202], [1.771, 2.111, 22.199], [4.559, 9.284, 15.945], [1.775, 8.738, 23.676], [8.77, 3.488, 23.671], [0.017, 3.518, 21.714], [7.271, 8.778, 19.665], [4.831, 6.76, 18.272], [0.432, 10.152, 20.002], [0.652, 10.039, 17.93], [7.02, 3.521, 21.72], [7.022, 0.997, 21.921], [8.774, 8.739, 23.684], [7.756, 7.074, 14.383], [3.511, 4.446, 14.035], [7.02, 4.777, 23.304], [6.552, 4.192, 19.651], [1.83, 8.182, 17.843], [8.608, 7.175, 20.046], [8.777, 0.68, 23.732], [8.669, 6.379, 18.18], [2.857, 6.394, 17.766], [6.714, 3.034, 18.034], [1.518, 1.882, 20.033], [4.627, 4.871, 19.339], [3.53, 8.77, 21.725], [9.485, 5.812, 11.709], [8.773, 7.366, 22.212], [9.074, 9.818, 15.225], [6.344, 1.48, 15.202], [1.285, 5.353, 15.341], [2.984, 1.916, 16.34], [8.698, 4.456, 19.06], [3.315, 7.287, 11.876], [1.824, 0.456, 14.009], [7.94, 8.959, 13.913], [1.417, 5.008, 17.378], [1.532, 8.507, 19.828], [0.169, 6.527, 17.894], [5.958, 9.1, 14.302], [1.517, 3.843, 13.867], [4.195, 1.282, 11.444], [8.059, 8.306, 17.699], [3.132, 0.116, 15.482], [1.867, 7.165, 14.403], [4.741, 2.604, 15.621], [7.733, 2.818, 15.334], [5.736, 6.933, 14.481], [3.785, 7.585, 14.719]]}, "structure_after_r2SCAN": {"cell_angstrom": [10.5, 10.5, 29.0], "elements": "O O O O O Si O Si O O O O Si O Si O Si O Si O O O O Si O Si Si Si O Si O O O Si O Si Si O Si Si O O Si O O Si O Si O O O O O O O Si Si O O O O Si O O O O O O Si O O Si O Hf O O O O Hf Hf O O Hf O O Hf O O Hf O Hf O O O O O Hf O Hf O O O O O O O Hf O O O Hf Hf Hf O O Hf O Hf Hf O O O Hf Hf Hf O O O O O O Hf Hf Hf O O Hf O O O O O O Hf O Li O Sn O O Li Sn Sn O O O Sn O O O Sn O O Sn O", "tags": "000101110101011001100000000101101110000000101101110011000101111110111101122221211211221121212222121122221221211221121212221111222112111211111212111111111111111111111", "positions_angstrom": [[1.98, 3.914, 8.025], [7.871, 2.614, 8.143], [5.545, 5.747, 6.647], [5.328, 8.18, 10.558], [4.013, 0.08, 6.067], [2.705, 2.135, 11.278], [3.111, 3.525, 10.541], [0.457, 6.102, 11.328], [9.98, 6.447, 5.265], [7.846, 4.52, 13.228], [4.756, 4.007, 8.414], [0.975, 8.212, 15.825], [0.583, 4.335, 8.754], [7.176, 9.751, 9.742], [2.073, 8.392, 11.599], [0.914, 9.46, 9.004], [7.845, 2.907, 6.528], [1.259, 5.814, 12.761], [2.02, 10.501, 9.58], [8.814, 4.104, 6.006], [8.344, 1.584, 5.692], [6.611, 7.559, 8.324], [1.002, 4.284, 5.611], [5.262, 9.753, 6.683], [1.362, 9.98, 6.49], [8.335, 0.04, 6.215], [10.143, 5.045, 6.105], [7.491, 4.399, 14.781], [5.351, 8.254, 6.059], [4.686, 3.656, 14.35], [8.834, 1.112, 10.219], [2.798, 0.661, 8.318], [10.204, 3.566, 12.758], [7.798, 0.108, 10.956], [1.209, 2.402, 15.172], [9.176, 7.733, 5.903], [5.084, 4.227, 6.845], [10.095, 8.07, 7.2], [2.203, 3.553, 6.437], [0.196, 9.522, 7.556], [6.27, 3.27, 6.277], [4.989, 9.603, 8.27], [5.498, 2.08, 11.752], [9.394, 0.018, 7.47], [8.41, 9.641, 12.106], [4.509, 4.138, 9.975], [2.123, 1.965, 6.132], [4.7, 6.895, 11.303], [5.427, 2.697, 13.256], [4.557, 5.711, 10.233], [6.756, 10.362, 6.554], [8.835, 9.25, 5.286], [2.149, 2.294, 12.759], [1.559, 8.83, 13.077], [10.26, 2.956, 8.927], [2.582, 0.539, 6.719], [6.294, 7.138, 6.776], [2.721, 9.538, 10.674], [7.734, 7.048, 6.096], [5.842, 4.81, 14.816], [8.441, 3.615, 10.714], [8.972, 4.344, 12.079], [5.56, 6.39, 12.54], [0.823, 7.606, 10.903], [1.595, 1.299, 10.442], [10.331, 5.324, 7.708], [6.697, 1.023, 11.735], [0.874, 5.077, 10.151], [8.801, 2.57, 9.505], [5.69, 3.305, 10.72], [3.7, 4.014, 6.028], [6.012, 8.765, 9.24], [8.224, 5.024, 16.114], [1.529, 7.367, 22.085], [5.027, 0.684, 23.613], [-0.221, 0.997, 21.786], [5.026, 3.491, 23.55], [1.428, 4.511, 19.394], [8.53, 2.117, 22.08], [8.335, 3.069, 17.081], [2.636, 3.638, 17.316], [1.527, 0.684, 23.608], [3.088, 3.252, 19.326], [5.996, 10.401, 19.351], [5.03, 8.744, 23.559], [5.03, 7.368, 22.089], [5.584, 0.207, 16.446], [3.528, 8.749, 17.609], [3.28, 10.033, 23.184], [8.8, 2.08, 20.012], [-0.22, 10.035, 23.182], [-0.192, 3.402, 17.47], [3.278, 0.998, 21.792], [8.529, 5.932, 23.61], [5.024, 5.93, 23.612], [6.783, 8.776, 21.607], [8.992, 9.901, 17.111], [-0.222, 6.25, 21.79], [5.545, 1.254, 18.131], [6.457, 5.825, 18.281], [1.527, 5.931, 23.606], [3.278, 6.251, 21.79], [1.525, 3.491, 23.545], [6.778, 6.252, 21.797], [5.37, 7.376, 16.4], [3.272, 3.521, 21.595], [-0.224, 4.78, 23.175], [5.038, 2.498, 19.941], [-0.222, 8.771, 21.604], [8.147, 1.118, 17.313], [10.215, 3.356, 19.554], [3.275, 4.781, 23.176], [5.027, 2.117, 22.083], [8.838, 9.84, 19.408], [5.261, 7.649, 19.81], [6.78, 10.034, 23.188], [3.536, 1.499, 18.09], [1.527, 2.116, 22.077], [4.34, 9.292, 15.826], [1.532, 8.742, 23.554], [8.527, 3.493, 23.549], [-0.226, 3.522, 21.592], [7.003, 8.777, 19.552], [4.588, 6.747, 18.165], [0.174, 10.164, 19.884], [0.39, 10.06, 17.816], [6.777, 3.525, 21.597], [6.779, 1.002, 21.799], [8.53, 8.743, 23.562], [7.6, 7.098, 14.338], [3.377, 4.449, 13.952], [6.777, 4.782, 23.181], [6.318, 4.205, 19.535], [1.592, 8.199, 17.726], [8.361, 7.185, 19.934], [8.533, 0.685, 23.61], [8.429, 6.399, 18.07], [2.614, 6.402, 17.651], [6.484, 3.069, 17.919], [1.296, 1.896, 19.922], [4.389, 4.869, 19.218], [3.287, 8.775, 21.603], [9.391, 5.867, 11.635], [8.53, 7.37, 22.09], [8.837, 9.866, 15.155], [6.153, 1.483, 15.061], [1.118, 5.355, 15.255], [2.78, 1.914, 16.236], [8.47, 4.472, 18.962], [3.241, 7.311, 11.816], [1.647, 0.439, 13.89], [7.756, 8.971, 13.832], [1.185, 5.005, 17.28], [1.283, 8.527, 19.703], [-0.067, 6.527, 17.779], [5.769, 9.091, 14.185], [1.388, 3.863, 13.79], [4.12, 1.31, 11.392], [7.802, 8.311, 17.589], [2.919, 0.121, 15.366], [1.689, 7.176, 14.333], [4.552, 2.627, 15.585], [7.569, 2.825, 15.214], [5.574, 6.937, 14.419], [3.605, 7.564, 14.632]]}, "run_times": ["melt and quench of 2 cells with the learned potential PET-MAD, 64 runs (165 atoms): 2,043 to 7,352 s each on 4 vCPUs (AMD EPYC, Intel Xeon).", "r²SCAN relaxation, 126 runs (165 atoms): 115 to 735 s each on 16 vCPUs (AMD EPYC, Intel Xeon).", "HSE06 single point, 3 runs (165 atoms): 440 to 572 s each on 16 vCPUs (AMD EPYC)."]}